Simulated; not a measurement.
{"formula": "SbO(AsO4)", "space_group": "C2/c", "property": "elastic stiffness", "method": {"name": "r²SCAN, from the stresses under strains of about 1% with the atoms relaxed, at 0 K", "program": "dft", "known_error": "In our tests of r²SCAN on semiconductors and insulators without moments, the bulk modulus was typically 6% from the measured one (167 crystals), and the shear modulus 4%, mostly too high (57)."}, "notes": ["The constants are the independent ones, in Voigt's notation, with x along a and y in the plane of a and b.", "The first three moduli are a polycrystal's, as Hill's means of Reuss's and Voigt's bounds, and they give the sound speeds and the Debye temperature. The hydrostatic bulk modulus is a single crystal's, in the limit of zero pressure. The minimum conductivity is Cahill's estimate of what vibrations alone would carry in the same solid fully disordered, at high temperature, and isn't the crystal's.", "An elastically stable crystal can still have unstable vibrations.", "The values leave out spin–orbit coupling.", "The remaining notes are on the crystal's structure and ground state.", "The gap in r²SCAN is typically 20 to 30% too narrow, by our tests."], "caution": "Some of these results are doubtful; see the notes after them.", "structure": {"cell": {"a": 6.75, "b": 8.569, "c": 7.14, "beta": 114.5}, "sites": [["Sb", "4a", 0, 0, 0], ["As", "4e", 0, 0.3209, 0.25], ["O", "4e", 0, 0.9178, 0.25], ["O", "8f", 0.1112, 0.2089, 0.1239], ["O", "8f", 0.1908, 0.4342, 0.4252]], "relaxed_in": "r²SCAN", "starting_structure": "a calculated one from the Open Quantum Materials Database"}, "values": {"bulk_modulus_GPa": 85.3, "shear_modulus_GPa": 44.5, "young_modulus_GPa": 114, "poisson_ratio": 0.28, "elastically_stable": true, "elastic_constants_GPa": {"C11": 95.6, "C12": 67.6, "C13": 55.5, "C22": 148, "C23": 51.2, "C33": 221, "C44": 29.6, "C55": 89.7, "C66": 42.4, "C15": 16.4, "C25": 34.0, "C35": -21.3, "C46": 10.2}, "density_g_per_cm3": 4.89, "hydrostatic_bulk_modulus_GPa": 80.1, "bulk_modulus_bounds_GPa": [80.1, 90.4], "shear_modulus_bounds_GPa": [37.2, 51.7], "universal_anisotropy_index": 2.1, "bulk_over_shear_modulus": 1.92, "young_moduli_along_x_y_z_GPa": [59.2, 92.4, 174], "linear_compressibilities_along_x_y_z_per_TPa": [7.61, 3.21, 1.65], "longitudinal_sound_speed_km_per_s": 5.44, "transverse_sound_speed_km_per_s": 3.02, "mean_sound_speed_km_per_s": 3.36, "debye_temperature_K": 421, "minimum_lattice_thermal_conductivity_W_per_m_K": 1.1}, "ground_state": {"method": "r²SCAN", "program": "dft", "energy_above_hull_meV_per_atom": 9, "magnetic_order": "none"}, "notes_on_the_results": {"notes": ["The crystal is so anisotropic that its polycrystal's shear modulus, and what follows from that, is only a rough guide.", "The remaining notes are on the crystal's structure and ground state.", "The crystal lies 9 meV per atom above another structure of this formula, one from the Materials Project in space group P2_12_12_1."]}, "run_times": {"this_property": ["r²SCAN relaxation in a fixed cell for the elastic constants, 9 runs (14 atoms, 96 k-points): from 10 s to 19 s (both of those: 6 steps) on 16 vCPUs (AMD EPYC), summing to 2.1 min."]}}